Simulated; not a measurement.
{"fragment": "EtCpH", "formula": "C7H10", "abbreviations": {"EtCpH": "1-ethylcyclopentadiene, C7H10"}, "face": "NiAl(100)", "about": "Part of a network of reactions for the thermal atomic layer deposition of NiAl on itself. The slab was cut from the crystal at rev-vdW-DF2's lattice (a = 2.881 Å), and is 8.6 Å thick, with its lowest 57% of atoms held and Al outermost. In rev-vdW-DF2 its surface energy is 26% above that of the lowest face that was tried, (110), at chemical potentials midway between those of the film's equilibria with its two neighbouring solids. In rev-vdW-DF2's tests of this slab with Cl, CO and an adatom, a finer k-mesh than the energies' moved an energy of adsorption by up to 0.02 eV (1.4%), a wider cell (where the site was the same) by 0.007 eV (0.4%), and more held layers by 0.03 eV (1.9%), where the percentages are of those energies' mean size.", "method": "Plane-wave PAW DFT. rev-vdW-DF2 made the structures and vibrations, from starts that learned potentials proposed, and r²SCAN+rVV10, optB88-vdW and RPBE are single points on those structures. optB88-vdW is close kin to rev-vdW-DF2, so their agreement shows little, and RPBE has no dispersion, so it binds large fragments too weakly. A star marks what is adsorbed. Each fragment is alone in its cell on a clean face, where a film that grows is crowded and rough. Energies are electronic, with no zero-point energy unless they say so. The slab is Al48Ni36, with its lowest 48 atoms held, in a cell of 1.00 nm² by 27.5 Å, with a dipole correction. Its k-mesh is 2×2 shifted for structures and 3×3 shifted for energies, which are extrapolated from a Gaussian smearing of 0.2 eV. Each energy had a search for lower electronic states. rev-vdW-DF2's also tested for a magnet, and the other methods have spin only where it found one. Free molecules and solids were relaxed in rev-vdW-DF2 too, in cells and meshes of their own, and each method has one cutoff for them and the slab. Atoms count as bonded within 1.22 times the sum of their covalent radii plus 0.1 Å, and hollows of different stacking aren't told apart. Wavenumbers are with the slab held still, so by the reduced mass the stretch of a bond to one of its atoms is too low, by up to about half where that atom is much the lighter.", "search": "The learned potential PET-MAD relaxed 112 starts, which were made by docking it at random sites. It then tried 96 changes to the lowest. Another learned potential relaxed 144 more starts. DFT relaxed 3 of the proposed structures.", "known_errors": ["Against 9 binding energies of H, O and small molecules on Ru, Rh and Ir, derived from measurements, the mean absolute error was 0.33 eV (29% of the mean size) in rev-vdW-DF2, 0.49 (43%) in r²SCAN+rVV10, 0.33 (29%) in optB88-vdW and 0.29 (25%) in RPBE. In rev-vdW-DF2, all of them were too strong. RPBE's error is mostly that of NH₃ and two alkanes, which it binds too weakly or not at all. In rev-vdW-DF2, 7 differences between them of over 0.2 eV (0.61 on average) were 25% off, and 100% had the right sign. So rev-vdW-DF2 missed our pass mark (0.2 eV and 25%, with differences under 50% off and 85% right in sign). Trends between faces are barely tested. No measured case had a halogen, a precursor or a large ligand, or was on Mo or a compound.", "A random 75 early fragments were searched again, about three times as hard and from another seed. In rev-vdW-DF2 that found a state over 0.1 eV lower (3% of a mean formation energy) in 6 of them, by at most 0.8 eV. The larger ones among them had had about 50 to 65 starts on PET-MAD, where later ones have 112."], "first_starts_that_became_something_else_on_PET-MAD": {"cyclo[C(CH2CH3)CH2CHCCH]* + H*": 1}, "adsorption_energy_eV": {"reaction": "EtCpH(g) → EtCpH*", "rev-vdW-DF2": -2.72, "r²SCAN+rVV10": -2.81, "optB88-vdW": -2.82, "RPBE": -1.3, "range": "1.52 eV, 63% of their mean size (0.10 eV without RPBE)", "signs": "agree"}, "formation_energy_eV": {"reaction": "7 CH4(g) → EtCpH* + 9 H2(g)", "rev-vdW-DF2": 4.38, "r²SCAN+rVV10": 5.21, "optB88-vdW": 4.26, "RPBE": 6.64, "range": "2.38 eV, 46% of their mean size (0.95 eV without RPBE)", "signs": "agree"}, "desorption": {"about": "Whole, by detailed balance with an ideal gas, assuming that every collision sticks with no barrier, on 15 sites a nm². It may react sooner. The adsorbate's atoms vibrate harmonically on a rigid slab, with imaginary modes and those under 50 cm⁻¹ raised to that, which understates the entropy of what is loosely bound.", "°C": [200, 300, 400], "rev-vdW-DF2_zero_point_change_on_adsorbing_eV": -0.03, "free_energy_of_adsorption_at_10_Pa_eV": {"rev-vdW-DF2": [-1.27, -0.96, -0.65], "r²SCAN+rVV10": [-1.36, -1.05, -0.74], "optB88-vdW": [-1.36, -1.05, -0.75], "RPBE": [0.15, 0.46, 0.77]}, "log10_rate_constant_per_s": {"rev-vdW-DF2": [-9.6, -4.5, -1.0], "r²SCAN+rVV10": [-10.6, -5.3, -1.7], "optB88-vdW": [-10.6, -5.4, -1.8], "RPBE": [5.5, 7.9, 9.6], "range": [16.1, 13.3, 11.4], "range_without_RPBE": [1.0, 0.9, 0.8]}}, "in_rev-vdW-DF2": {"bonded": "C to 1 Al (×4)", "bonds_to_the_slab_Å": {"C8–Al(s)": [2.06], "C9–Al(s)": [2.03], "C11–Al(s)": [2.03], "C13–Al(s)": [2.03]}, "own_bonds_Å": {"C1–C5": 1.53, "C5–C8": 1.53, "C8–C9": 1.56, "C9–C11": 1.57, "C11–C13": 1.55, "C8–C15": 1.54, "C13–C15": 1.53}, "bader_charge_e": -2.57, "bader_charges_e": {"C1": 0.02, "C5": 0.05, "C8": -0.56, "C9": -0.63, "C11": -0.62, "C13": -0.6, "C15": 0.03}, "work_function_eV": {"clean": 4.22, "with_it": 4.27}, "largest_move_of_a_slab_atom_Å": 0.16, "wavenumbers_cm-1": "74 110 133 153 178 233 260 288 368 412 449 521 536 611 667 753 795 824 871 901 926 938 979 990 991 1028 1052 1062 1120 1142 1147 1180 1196 1244 1251 1297 1352 1415 1427 1435 1445 2817 2835 2856 2876 2901 2906 2914 2936 2978 3005", "poses_and_their_eV_above_it_on_the_structures_mesh": [["C to 1 Al (×4)", 0.0], ["C to 1 Al (×4)", 0.08], ["C to 1 Al (×4)", 0.18]], "structure_Å": "C1 0.00 0.00 3.37; H2 -0.77 0.51 3.97; H3 0.92 -0.04 3.97; H4 0.21 0.63 2.49; C5 -0.45 -1.40 2.97; H6 -0.64 -2.00 3.89; H7 -1.44 -1.34 2.46; C8 0.53 -2.18 2.09; C9 0.07 -3.66 1.89; H10 -0.58 -3.97 2.73; C11 1.37 -4.53 1.88; H12 1.36 -5.24 2.73; C13 2.54 -3.52 2.01; H14 3.40 -3.95 2.55; C15 1.93 -2.32 2.73; H16 2.54 -1.40 2.65; H17 1.81 -2.53 3.81; Al(s) 0.69 -1.50 0.15; Al(s) -0.87 -3.88 0.11; Al(s) 1.52 -5.48 0.10; Al(s) 3.11 -3.11 0.11"}, "run_times": ["a search for a fragment's poses with the learned potential PET-MAD (101 atoms): 857 s on 16 vCPUs (Intel Xeon).", "relaxations with a learned potential, and not DFT (101 atoms): 30 s on one shared H100.", "rev-vdW-DF2 relaxation of a slab, 4 runs (84 to 101 atoms): 53 to 252 s each on 16 vCPUs (AMD EPYC, Intel Xeon).", "rev-vdW-DF2 single point on a slab, with a search for lower electronic states, 3 runs (84 to 101 atoms): 37 to 352 s each on 16 vCPUs (AMD EPYC, Intel Xeon).", "r²SCAN+rVV10 single point on a slab, with a search for lower electronic states, 2 runs (84 to 101 atoms): 130 to 298 s each on 16 vCPUs (AMD EPYC, Intel Xeon).", "optB88-vdW single point on a slab, with a search for lower electronic states, 2 runs (84 to 101 atoms): 50 to 73 s each on 16 vCPUs (AMD EPYC, Intel Xeon).", "RPBE single point on a slab, with a search for lower electronic states, 2 runs (84 to 101 atoms): 44 to 51 s each on 16 vCPUs (AMD EPYC, Intel Xeon).", "rev-vdW-DF2 force constants of an adsorbate by finite differences in the DFT code, 3 runs (101 atoms): 619 to 867 s each on 16 vCPUs (Intel Xeon)."]}